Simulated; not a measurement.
{"formula": "V5Mo7", "space_group": "C2/m", "property": "optical response and colour of a metal", "method": {"name": "r²SCAN", "program": "dft", "known_error": "In our tests on 21 metals, its reflectance near 633 nm missed the measured one by 4 percentage points in the median, but by 19 to 28 in copper, TiN and AuAl₂, and in an earlier test by 38 in VN."}, "notes": ["The spectrum is that of independent particles, without local fields or spin–orbit coupling. The free electrons' damping isn't calculated, but taken as 0.1 eV. The transitions between bands are smeared by 0.1 eV, and their lifetimes, which would smooth peaks and dips, are left out.", "A reflectance is a flat surface's at normal incidence, and the colour is that of its mirror reflection in daylight. They and ε are means over polarisations. The film is free-standing and has that mean ε, and the sunlight is AM1.5G. The sphere is far smaller than the wavelength, and a value for a range is a mean over photon energy. The dip is the lowest clear local minimum from 390 to 750 nm, and its place is only rough.", "The lowest plasmon is taken as the first energy at which ε₁ rises through zero with an ε₂ under 2, or under 5 if that zero is sharp. The strongest peak of energy loss can lie far higher. Over 8 eV ε₁ often grazes zero, so the plasmon can be many eV wide, and another zero could have counted. Its energy hasn't been tested against measurement."], "values": {"unscreened_plasma_energy_of_free_electrons_eV": 6.72, "least_unscreened_plasma_energy_over_polarisations_eV": 6.4, "polarisation_of_plasmon_and_onset": "in the direction in which the crystal conducts best", "lowest_plasmon_eV": 11.21, "interband_onset_eV": null, "reflectance_percent": {"450 nm": 57, "550 nm": 59, "633 nm": 60, "650 nm": 61}, "permittivity_at_633_nm": {"ε1": -1.9, "ε2": 28}, "dip_in_reflectance": {"wavelength_nm": 400, "reflectance_percent": 55}, "interband_ε2": {"0.5 eV": 66, "0.75 eV": 50, "1 eV": 41, "1.25 eV": 39, "1.5 eV": 33, "2 eV": 27, "3 eV": 22, "5 eV": 16}, "plasmonic_quality_−ε1/ε2_at_633_nm": 0.07, "colour_CIELAB": {"L*": 82, "a*": -1, "b*": 2, "C*": 2}, "sunlight_absorbed_by_an_opaque_piece_percent": 33, "daylight_through_a_10_nm_film_percent": 15, "width_of_hyperbolic_range_eV": 0.0, "absorption_of_a_small_sphere_in_water_um2_per_um3": {"400 to 700 nm": 10, "700 to 1350 nm": 3.7}, "mean_interband_ε2_from_800_to_2500_nm": 44}, "structure": {"cell": {"a": 12.985, "b": 3.077, "c": 8.747, "beta": 90.04}, "sites": [["V", "2a", 0, 0, 0], ["V", "4i", 0.1666, 0, 0.7477], ["V", "4i", 0.3317, 0, 0.5], ["Mo", "2c", 0, 0, 0.5], ["Mo", "4i", 0.1684, 0, 0.2526], ["Mo", "4i", 0.334, 0, 0.0001], ["Mo", "4i", 0.4982, 0, 0.2504]], "relaxed_in": "r²SCAN", "starting_structure": "a calculated one from the Alexandria database"}, "ground_state": {"method": "r²SCAN", "program": "dft", "energy_above_hull_meV_per_atom": 17, "magnetic_order": "none"}, "notes_on_the_results": {"notes": ["The free electrons' plasma energy is 6.72 eV (7.1 along b, 6.6 nearly perpendicular to the bc plane and 6.4 at 9° from c). The plasmon is given for light polarised in the direction in which the crystal conducts best. That polarisation's ε₁ first rises through zero at 2.95 eV, but with an ε₂ of 22 that is too damped to count as a plasmon. The lowest zero that is sharp, or has little loss, is the plasmon at 11.21 eV.", "Up to 8 eV, the mean ε₂ of the transitions between bands has a local peak of 28 at 3.9 eV. For light polarised in the direction in which the crystal conducts best, the ε₂ of the transitions between bands is already over 1 at 0.3 eV, the lowest energy that is looked at, so no onset is given. A clear window, in which it stays under 1 just above the plasmon, is looked for only where the plasmon lies under 5 eV.", "The absorption of a small sphere of it in water has no strong, clear peak between 0.5 and 5 eV, but rises to 25 μm² per μm³ by 5 eV. The sphere's plasmon needs ε₁ near −3.5 and a small ε₂.", "From 2.06 eV to 2.32 eV, ε₁ is negative for one polarisation and positive for another, and that is the widest of several such stretches. But to count as hyperbolic it has to be larger in size than ε₂ in both, and no such range is 0.05 eV wide. Within that stretch it comes nearest at 2.12 eV, where ε is −0.61 + 28i at 9° from a and 0.58 + 27i nearly perpendicular to the ab plane."]}, "run_times": {"this_property": ["r²SCAN single point with independent-particle optics (12 atoms, 400 k-points, 198 bands, k·p interpolation between the k-points): 1.9 min on 16 vCPUs (AMD EPYC)."]}}